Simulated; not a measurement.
{"formula": "La3Zn", "space_group": "P4/mmm", "property": "magnetic ground state among collinear orders", "method": {"name": "r²SCAN", "program": "dft", "known_error": "On metals with no moment on V to Ni or in an f shell in our tests, it told rightly whether a magnet has a net moment or is an antiferromagnet in 4 of 7, gave moments to 7 of 18 that have no magnetic order, and made weak magnets' moments several times too large. Its competing phases and elements may have used any of our builds. Put on one zero, their energies agreed within 0.13 meV per atom in nine of ten, but about one magnetic run in fifty ended in another state."}, "notes": ["The moments are spins alone, and a site's is that within a sphere whose radius is about 0.4 of its atom's shortest bond.", "A label such as La2 counts that element's sites, in the structure's order."], "caution": "Some of these results are doubtful; see the notes after them.", "values": {"magnetic_order": "antiferromagnetic", "kind_of_order_is_decided_in_this_method": true, "net_moment_μB_per_formula_unit": 0.0, "site_moments_μB": {"La2": [0.25, -0.25], "Zn": [0.08, -0.08]}, "list_of_orders": [{"order": "the ground state's order (spins opposed in none of the La2–La2 pairs at 3.59 Å, none at 3.80 Å, all at 5.19 Å and none at 5.22 Å)", "energy_meV_per_magnetic_atom": -57}, {"order": "spins opposed in all of the La2–La2 pairs at 3.59 Å, none at 3.80 Å, all at 5.19 Å and all at 5.22 Å", "energy_meV_per_magnetic_atom": -27}, {"order": "weak moments", "energy_meV_per_magnetic_atom": -24}, {"order": "parallel spins (no moment on La)", "energy_meV_per_magnetic_atom": 0}]}, "structure": {"cell": {"a": 3.834, "c": 8.823}, "sites": [["La", "1a", 0, 0, 0], ["La", "2h", 0.5, 0.5, 0.2994], ["Zn", "1b", 0, 0, 0.5]], "relaxed_in": "r²SCAN", "starting_structure": "a calculated one from the Alexandria database"}, "ground_state": {"method": "r²SCAN", "program": "dft", "energy_above_hull_meV_per_atom": 0}, "notes_on_the_results": {"notes": ["By their coarse meshes of k-points, the list's energies can be several meV off.", "Spins are parallel out to 5.22 Å, and opposed in all of the La2–La2 pairs at 5.28 Å and in none at 5.42 Å. The spins form (001) layers 3.5 to 5.3 Å apart, two up and two down. DFT often gives a metal weak moments that the real one lacks, so this one's may not be real.", "This is the lowest state found from 13 collinear starts. The list's distances and energies, per magnetic atom, are from rougher runs with fewer k-points, on the structure relaxed from parallel spins. With the two compared states relaxed and with the full k-points, this state lies 61 meV per magnetic atom below the state without moments. The list leaves out further states, from −14.7 up. The atoms that count as magnetic here are 2/3 of the La."]}}